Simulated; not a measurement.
{"formula": "KAg2SbS4", "space_group": "I-42m", "property": "Seebeck coefficient against doping and temperature", "of": {"carriers": "holes"}, "method": {"name": "Boltzmann equation at a constant relaxation time, on r²SCAN's bands with spin–orbit coupling and without rVV10", "program": "The DFT code and BoltzTraP2 26.3.1", "known_error": "In our tests on 18 doped crystals with gaps under 1 eV in r²SCAN, it missed 76 measured coefficients by 24 μV/K in the median, and nine in ten by under 100."}, "notes": ["BoltzTraP2 interpolated the bands from 80 k-points that symmetry leaves distinct, and misses further points near the edges by about 1 meV.", "The undoped values hang on the gap, and the coefficient above all on the assumption that electrons and holes have the same relaxation time. At 300 and 600 K they hold only for a perfect crystal, since a real one's defects can outnumber so few carriers. At 300 K the coefficient can be tens of μV/K off, since the sums count no state over 18 kT from the Fermi level.", "Each mass is that of one parabolic band with as many holes and the same conductivity or Seebeck coefficient. Those are of the holes alone, and count the undoped crystal's own among them.", "The values without an axis are for grains of all orientations side by side.", "While one sign of carrier conducts, the coefficient depends on how the relaxation time changes with energy, and not on its length. The second set of values has scattering in proportion to the density of states, which in doped crystals missed measurements by more, nearly always falling short, and sometimes had the wrong sign.", "Doping only moves the Fermi level in the static crystal's bands, which is crude at 10²¹ per cm³. Phonon drag and polarons are left out, and whether the crystal can be so doped or so heated isn't calculated.", "The remaining notes are on the crystal's structure and ground state.", "r²SCAN+rVV10 puts Cu's and Ag's filled d levels too high, so such a compound's gap is typically 0.6 to 1.1 eV too narrow, and can close."], "caution": "Some of these results are doubtful; see the notes after them.", "values": {"net_doping_per_cm3": [1e+18, 1e+19, 1e+20, 1e+21], "seebeck_coefficient_microvolt_per_K": {"300 K": [426, 234, 82, 52], "600 K": [516, 329, 155, 86], "900 K": [129, 389, 223, 113]}, "seebeck_coefficient_with_scattering_by_density_of_states_microvolt_per_K": {"300 K": [372, 185, 46, -29], "600 K": [436, 265, 90, -24], "900 K": [-189, 274, 132, -3]}, "seebeck_coefficient_by_axis_microvolt_per_K": {"a": {"300 K": [427, 234, 82, 48], "600 K": [516, 328, 154, 81], "900 K": [159, 388, 220, 108]}, "c": {"300 K": [426, 234, 82, 65], "600 K": [514, 331, 160, 102], "900 K": [33, 393, 235, 126]}}, "conductivity_over_relaxation_time_1e18_per_ohm_m_s": {"300 K": [0.047, 0.47, 4.2, 27], "600 K": [0.043, 0.42, 3.9, 25], "900 K": [0.087, 0.37, 3.4, 23]}, "conductivity_over_relaxation_time_by_axis_1e18_per_ohm_m_s": {"a": {"300 K": [0.057, 0.56, 5.1, 31], "600 K": [0.052, 0.51, 4.7, 29], "900 K": [0.099, 0.44, 4.0, 27]}, "c": {"300 K": [0.028, 0.28, 2.5, 18], "600 K": [0.026, 0.25, 2.3, 17], "900 K": [0.062, 0.23, 2.1, 16]}}, "undoped_seebeck_coefficient_microvolt_per_K": {"300 K": -386, "600 K": -205, "900 K": -139}, "undoped_seebeck_coefficient_with_scattering_by_density_of_states_microvolt_per_K": {"300 K": -821, "600 K": -447, "900 K": -317}, "undoped_seebeck_coefficient_by_axis_microvolt_per_K": {"a": {"300 K": -322, "600 K": -166, "900 K": -110}, "c": {"300 K": -570, "600 K": -317, "900 K": -222}}, "undoped_conductivity_over_relaxation_time_1e18_per_ohm_m_s": {"300 K": 6.4e-06, "600 K": 0.0069, "900 K": 0.091}, "undoped_conductivity_over_relaxation_time_by_axis_1e18_per_ohm_m_s": {"a": {"300 K": 7.1e-06, "600 K": 0.0076, "900 K": 0.1}, "c": {"300 K": 4.9e-06, "600 K": 0.0053, "900 K": 0.072}}, "undoped_carriers_of_each_sign_per_cm3": {"300 K": 44000000000000.0, "600 K": 5.2e+16, "900 K": 7.9e+17}, "fermi_level_below_the_valence_band_top_eV": {"300 K": [-0.06, 0.0, 0.12, 0.38], "600 K": [-0.19, -0.06, 0.09, 0.35], "900 K": [-0.31, -0.16, 0.04, 0.32]}, "conductivity_mass_in_electron_masses": {"300 K": [0.6, 0.6, 0.66, 1.1], "600 K": [0.66, 0.67, 0.72, 1.1], "900 K": [0.77, 0.78, 0.84, 1.2]}, "seebeck_mass_in_electron_masses": {"300 K": [0.59, 0.6, 0.62, 1.8], "600 K": [0.64, 0.64, 0.69, 1.5], "900 K": [0.76, 0.77, 0.84, 1.4]}, "highest_power_factor_over_relaxation_time_1e10_W_per_m_K2_s": {"300 K": 7.3, "600 K": 19, "900 K": 29}, "doping_at_that_power_factor_per_cm3": {"300 K": 1e+21, "600 K": 1e+21, "900 K": 1e+21}, "seebeck_coefficient_at_that_power_factor_microvolt_per_K": {"300 K": 52, "600 K": 86, "900 K": 113}, "with_a_coefficient_of_at_least_100_microvolt_per_K": {"highest_power_factor_over_relaxation_time_1e10_W_per_m_K2_s": {"300 K": 3.2, "600 K": 12}, "doping_at_that_power_factor_per_cm3": {"300 K": 4e+19, "600 K": 4e+20}, "seebeck_coefficient_at_that_power_factor_microvolt_per_K": {"300 K": 136, "600 K": 100}}, "gap_of_these_bands_eV": 0.62}, "structure": {"cell": {"a": 6.865, "c": 8.349}, "sites": [["K", "2a", 0, 0, 0], ["Ag", "4d", 0, 0.5, 0.25], ["Sb", "2b", 0, 0, 0.5], ["S", "8i", 0.1996, 0.1996, 0.3409]], "relaxed_in": "r²SCAN+rVV10", "starting_structure": "a measured one from the Crystallography Open Database"}, "ground_state": {"method": "r²SCAN+rVV10", "program": "dft", "energy_above_hull_meV_per_atom": 8, "magnetic_order": "none"}, "notes_on_the_results": {"notes": ["The undoped crystal's own electrons and holes change the coefficient by 10 μV/K or more up to 10¹⁹ per cm³ at 900 K, and the second set's often at heavier doping and lower temperature too. Those values hang on the gap, and on giving electrons and holes the same relaxation time. r²SCAN usually makes a gap too narrow. HSE06 gives these bands a gap of 1.28 eV.", "The bands have a gap of 0.62 eV, against a gap of 0.62 eV without spin–orbit coupling.", "Within 0.3 eV of their top, the valence bands have maxima at the zone-boundary point k = (0, 0, 1) (one valley). Here k is in the reciprocal axes of the conventional cell. Valleys with a barrier of under 15 meV between them count as one.", "The highest power factor is sought among the dopings of 10¹⁷ to 10²¹ per cm³ that give the coefficient the carriers' own sign, and leave the Fermi level within 0.5 eV of the gap. At 300, 600 and 900 K it is still rising at one of those limits. At 300 and 600 K its coefficient is under 100 μV/K in size, so the carriers' own conduction of heat would leave a poor thermoelectric."]}, "run_times": {"this_property": ["r²SCAN single point, 2 runs (8 atoms): 14 s (75 k-points) and 22 s (192 k-points) on 4 vCPUs (Intel Xeon).", "r²SCAN single point with band energies, 2 runs (8 atoms, 5×5×5 k-mesh): 11 s (bands at 6 k-points) and 28 s (bands at 66 k-points) on 4 vCPUs (Intel Xeon).", "r²SCAN+SOC single point with band energies, 3 runs (8 atoms, 5×5×5 k-mesh): from 11 s (bands at 27 k-points) to 26 s (bands at 71 k-points) on 16 vCPUs (AMD EPYC), summing to 49 s.", "BoltzTraP2, band interpolation and Boltzmann transport (8 atoms, 6 bands, 80 irreducible k-points): 4 s on 4 vCPUs (AMD EPYC).", "BoltzTraP2, band interpolation and search for valleys (8 atoms, 6 bands, 80 irreducible k-points): 2 s on 4 vCPUs (AMD EPYC).", "Together these used 18 vCPU-minutes."]}}